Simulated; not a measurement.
{"formula": "Mg2GaNbN4", "space_group": "Pmn2_1", "property": "spin–orbit splittings at the band edges", "method": {"name": "r²SCAN with spin–orbit coupling", "program": "dft", "known_error": "In our tests on 11 semiconductors with no atom heavier than tellurium, r²SCAN's split-off energies were typically 5% under the measured ones (in Carrier and Wei, arXiv:cond-mat/0403409), while its gaps are usually too narrow, and its spin splittings have had only one test against measurement (Sakano et al., arXiv:1205.3005)."}, "notes": ["The bands, and so the gap, were made self-consistent with spin–orbit coupling, with no atom moved.", "Coordinates of k are in the reciprocal axes of the conventional cell.", "The remaining notes are on the crystal's structure and ground state.", "The gap in r²SCAN is typically 20 to 30% too narrow, by our tests."], "structure": {"cell": {"a": 6.632, "b": 5.84, "c": 5.222}, "sites": [["Mg", "4b", 0.2498, 0.1668, 0], ["Ga", "2a", 0, 0.333, 0.4939], ["Nb", "2a", 0, 0.6601, 0.9944], ["N", "2a", 0, 0.3489, 0.1196], ["N", "2a", 0, 0.6484, 0.6242], ["N", "4b", 0.249, 0.8201, 0.0956]], "relaxed_in": "r²SCAN", "starting_structure": "a calculated one from the Alexandria database"}, "values": {"r²SCAN_gap_without_the_coupling_eV": 3.38, "r²SCAN_gap_with_the_coupling_eV": 3.37, "valence_top_at": "near k = (0, 0, 0.42)", "conduction_bottom_at": "near k = (0, 0.33, 0)", "valence_spin_splitting_meV": 0, "conduction_spin_splitting_meV": 23}, "ground_state": {"method": "r²SCAN", "program": "dft", "energy_above_hull_meV_per_atom": 60, "magnetic_order": "none"}, "notes_on_the_results": {"notes": ["Without the coupling, neither edge is a threefold level that lies clear of the other bands, so no split-off energy is given.", "Spins at the valence edge: the band's two branches lie within 1 meV of each other. The edge lies 0.100 Å⁻¹ from the zone-boundary point k = (0, 0, 0.5), where time reversal makes them meet, and 32 meV higher than the band there. That is more than the splitting, so the edge has been moved by something else, and no linear coefficient describes it.", "Spins at the conduction edge: the band's two branches lie 23 meV apart. The edge lies 0.179 Å⁻¹ from the zone-boundary point k = (0, 0.5, 0), where time reversal makes them meet, and 37 meV lower than the band there. That is more than the splitting, so the edge has been moved by something else, and no linear coefficient describes it. Close to that point the band's branches part by 2αk, with α of 0.12 eV Å along [0 1 0] and next to nothing across it, which doesn't count as the edge's."]}, "run_times": {"this_property": ["r²SCAN+SOC single point with band energies (16 atoms, 48 k-points, with a search for the band edges over many further k-points): 39 s on 16 vCPUs (AMD EPYC)."]}}